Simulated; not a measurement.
{"formula": "NaAm3Ti2Sb2O14", "space_group": "C2/m", "property": "magnetic ground state among collinear orders", "method": {"name": "r²SCAN", "program": "dft", "known_error": "On compounds of Ce, Yb and the actinides in our tests, it told rightly whether a magnet has a net moment or is an antiferromagnet in 29 of 41, and gave moments to 30 of 43 that have no magnetic order."}, "notes": ["The moments are spins alone, and a site's is that within a sphere whose radius is about 0.4 of its atom's shortest bond.", "A label such as Am1 counts that element's sites, in the structure's order.", "The values with spin–orbit coupling rest on a further run, with no atom moved and the spins started along c. All the others leave it out.", "Nearly all the compounds of Am from which the hull is built are copies of like elements' compounds, so a missing competing phase is likelier than usual.", "A partly filled 5f shell has several states in r²SCAN, and a calculation can end in one that is up to 0.1 eV per atom above the lowest, with another gap and another ranking of the magnetic orders. In our tests against measurement, r²SCAN bound trivalent americium too weakly, by about 0.8 eV for each Am atom, and tetravalent by 0.4. So it can make americium divalent where it really isn't.", "The moments on americium are the spins alone, without the orbital moment. In trivalent americium, the usual kind, the orbital moment cancels the spin, so americium may really have no moment.", "r²SCAN puts the filled 5f levels of americium too high and the empty ones too low, so the real gap may be much wider than r²SCAN's, as it was by 1.5 to 2 eV in our tests of three dioxides.", "With spin–orbit coupling a gap in r²SCAN is usually too narrow, so it needn't be nearer the real one than the gap without."], "caution": "Some of these results are doubtful; see the notes after them.", "structure": {"cell": {"a": 12.581, "b": 7.368, "c": 7.26, "beta": 124.8}, "sites": [["Na", "2a", 0, 0, 0], ["Am", "2c", 0, 0, 0.5], ["Am", "4e", 0.25, 0.25, 0], ["Ti", "2b", 0, 0.5, 0], ["Ti", "2d", 0, 0.5, 0.5], ["Sb", "4f", 0.25, 0.25, 0.5], ["O", "4i", 0.1288, 0, 0.872], ["O", "4i", 0.1745, 0, 0.4257], ["O", "4i", 0.4292, 0, 0.1817], ["O", "8j", 0.124, 0.3004, 0.575], ["O", "8j", 0.1282, 0.3086, 0.1803]], "relaxed_in": "r²SCAN", "starting_structure": "a guess, made by putting other elements into another crystal's structure, with its cell estimated from like compounds, by learned potentials and a fit to DFT's volumes"}, "values": {"magnetic_order": "ferromagnetic", "kind_of_order_is_decided_in_this_method": false, "net_moment_μB_per_formula_unit": 18.0, "magnetisation_T": 0.76, "site_moments_μB": {"Am1": 5.31, "Am2": 5.32, "Ti2": 0.03, "O1": -0.1}, "with_spin_orbit": {"sizes_of_spin_moments_μB": {"Am": 5.13}, "net_spin_moment_μB_per_formula_unit": 17.51}, "without_it_on_the_same_k_points": {"sizes_of_spin_moments_μB": {"Am": 5.31}, "net_spin_moment_μB_per_formula_unit": 18.0}, "list_of_orders": [{"order": "spins opposed in none of the Am1–Am2 pairs at 3.66 Å and all at 6.28 Å", "energy_meV_per_magnetic_atom": -0.1}, {"order": "parallel spins", "energy_meV_per_magnetic_atom": 0}, {"order": "spins opposed in half of the Am1–Am2 pairs at 3.66 Å, half at 6.28 Å and none of the Am2–Am2 pairs at 6.29 Å", "energy_meV_per_magnetic_atom": 14.7}, {"order": "spins opposed in all of the Am1–Am2 pairs at 3.66 Å and all at 6.28 Å", "energy_meV_per_magnetic_atom": 28}]}, "ground_state": {"method": "r²SCAN", "program": "dft", "energy_above_hull_meV_per_atom": 0}, "notes_on_the_results": {"notes": ["By their coarse meshes of k-points, the list's energies can be several meV off.", "The magnetic order is undecided, since the lowest states are too close to rank with confidence. One of them has opposed spins and no net moment, and the values are for another.", "No state is clearly lower than this one, of those found from ten collinear starts. The list's distances and energies, per Am, are from rougher runs with fewer k-points, on the structure relaxed from parallel spins. With the full k-points, and relaxed only where that promised a gain, the best other state lies 0.1 meV per Am lower. That is so slight that parallel spins are shown by convention. The gap depends on the order: in r²SCAN and on the same k-points, another state, with opposed spins and no net moment, has a gap that is 0.13 eV wider. The list leaves out further states, from +14.7 up."]}}